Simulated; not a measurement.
{"film": "amorphous In–Ga–Zn oxide (In:Ga:Zn = 1:4:1)", "defect": "one added H", "method": "Plane-wave PAW DFT in VASP 6.6.1, with the potentials In_d, Ga_d_GW, Zn, O and H, at 450 eV, in a periodic amorphous cell of about 72 metal atoms, made self-consistent at the one k-point (¼, ¼, ¼). Each run begins with a rough one in PBEsol, which in a charged cell gives a BRMIX warning, as it starts from neutral atoms. Every run is a single point at a structure that r²SCAN relaxed in our DFT code, in a cell that a learned potential had quenched. A defect's structure is a minimum from a search about one site. It needn't be the lowest there, nor its charge the stable one. The cell has one defect for about 100 O, and a uniform background cancels any charge. Its O are matched to the perfect film's by the least movement, which also names any vacant site, and a distance from the defect is from the nearest of that site and its H. r²SCAN and LAK are meta-GGAs, and HSE06 is a screened hybrid. A shift is a core electron's binding energy, as XPS sees it, less its element's mean in the perfect cell. An initial-state shift has no hole, and is that of the depth of r²SCAN's 1s level, for the metals too. A shift with the hole comes from the cost in total energy of taking an electron from one atom's O 1s, In 3d, Ga 2p or Zn 2p shell and out of the cell, while the valence electrons relax, without spin, and the atoms and the other core electrons are held. That cost less the 1s level's depth is set against its mean over eight O, or two atoms of that metal, drawn at random from the perfect cell, and the difference is added to the initial-state shift. A defect's cell is aligned with the perfect one on the levels of the half of the atoms that lie furthest from the defect. The atoms described are any hydroxyl's O, the nearest metal to any H on metal and, where electrons are trapped, the nearby metal or pair of metals whose spheres gain most s electrons in r²SCAN. Beside an H, those must also match the metals that hold the electrons in our DFT code. If that leaves no O or no metal, the most changed one is added, which is that within 4 Å whose 1s level the defect moves most, up or down. In, Ga and Zn count as bonded to O within 2.65, 2.35 and 2.5 Å, and to H within 2.45, 2.2 and 2.25, and H to O within 1.3.", "film's_making": "The film is modelled by 8 cubic, periodic and stoichiometric cells of 174 atoms, with no surface and no hydrogen of their own. A learned potential cooled each from a melt, at 10 K/ps from 1,900 to 700 K, at no pressure. r²SCAN relaxed the cells to zero pressure, though a cube keeps a shear stress of about 1 GPa, and aged them: it put a vacancy (neutral, and +2) or a proton at each O, or a hydride beside each metal atom, relaxed, undid that and relaxed again, and kept any form that was over 0.04 eV lower with no O–O or metal–metal bond. A wider search can still find lower ones. A sputtered or ALD film isn't made so, and its structure may differ.", "known_errors": "An initial-state shift can have the wrong sign beside a defect: in our first 450 or so defects, r²SCAN's hole added 0.4 to 1.0 eV at a hydroxyl, and took 0.3 to 1.0 eV from a metal with trapped electrons, 0.2 ± 0.1 from a hydride's metal and 0.1 ± 0.2 from an O beside a vacancy. Beside a charged defect that was alone, with no free carriers, the shifts would be roughly 0.2 eV higher for each positive charge and lower for each negative one, which can be 100% of them, and that isn't added. The few drawn atoms leave the zero of the shifts with a hole unsure by about 0.04 eV, or 8% of a shift of 0.5 eV. In five defects' cells, a cutoff of 600 eV or four k-points moved r²SCAN's shifts by at most 0.01 eV, or 2% of their mean size. Between gases, such shifts were within about 5% of those of PySCF with all electrons, though each metal had only two or three gases. No larger cell was tried, and no second code has repeated a film.", "lab_check": "Against hydroxyls' measured O 1s shifts in eight crystalline hydroxides and oxyhydroxides, r²SCAN's were 14% (0.16 eV) off on average, mostly too small, which passes our bar of 25%. LAK's and HSE06's were 12% off. In amorphous InGaZnO₄, ZnGa₂O₄ and ZnAl₂O₄, seven separations of O 1s from a metal's line, less the same in that metal's own oxide, were 92% (0.23 eV) off in r²SCAN, which misses that bar, though the sources themselves scatter by 0.1 to 0.3 eV. The shifts of metal–metal bonds in GaSe and InSe had the right sign and were 33% too small, but are too few for a test. No shift at a vacancy or a hydride was checked.", "series": "XPS shifts: added H atoms in amorphous In–Ga–Zn oxide (In:Ga:Zn = 1:4:1)", "cell": {"name": "cell 8, site 73", "atoms_with_no_defect": "In12 Ga48 Zn12 O102", "side_Å": 12.8, "film's_density_g/cm³": 5.53}, "charge": "+1", "hydrogen_is": "a hydroxyl", "atoms_within_4_Å_of_the_defect_or_described_below,_by_their_numbers_in_this_cell,_xyz_in_Å": "H 174: 0.00 0.00 0.00; O 152: -0.49 0.84 -0.12; O 120: 0.92 -1.73 0.05; Ga 50: -1.99 0.62 -1.16; Zn 65: 0.83 2.29 0.48; O 163: 2.47 1.30 -0.06; O 171: 0.69 1.74 2.33; Ga 41: -0.42 -3.07 0.37; O 147: -3.13 -0.69 -0.49; Ga 21: 2.61 -1.73 0.87; O 157: -1.43 0.40 -2.89; O 123: 1.91 -0.48 -2.62; O 96: -1.89 -2.40 1.25; Ga 34: 2.43 1.18 -1.90; O 131: -2.11 -0.11 2.56; In 7: 1.16 -2.44 -2.06; Ga 12: -1.19 -1.64 2.83; Ga 39: 1.30 0.22 3.24; O 81: 1.00 1.90 -2.84; O 127: 0.61 -1.59 3.16; Ga 48: 0.37 0.19 -3.59; O 112: 2.86 -0.51 2.22; Ga 24: -3.32 -0.87 1.37; O 138: -0.50 -3.56 -1.38; In 11: -1.25 1.77 3.21; O 101: -3.10 2.11 -1.14", "about_this_form": ["The film doesn't go back once this defect is undone, so its changes include a lasting rearrangement."], "atoms": [{"line": "O 1s of atom 152", "is": "a hydroxyl's O", "neighbours_(and_how_many_O_each_metal_has)": "Ga at 1.84 Å (4 O), Zn at 2.05 Å (4 O); H at 0.981 Å", "from_the_defect_Å": 0.98, "in_the_perfect_film": "Ga at 1.80 Å (4 O), Zn at 1.91 Å (4 O), In at 2.39 Å (5 O)", "moved_from_there_Å": 0.83, "initial-state_shift_in_r²SCAN_eV": 0.79, "of_which_the_change_from_the_perfect_film_eV": 1.39, "shift_with_the_hole_eV": {"r²SCAN": 1.57, "LAK": 1.7, "HSE06": 1.6}}, {"line": "Ga 2p of atom 50", "is": "the most changed metal within 4 Å", "neighbours": "O at 1.84, 1.84, 1.85 and 1.86 Å; nearest metal Zn at 3.02 Å", "from_the_defect_Å": 2.39, "in_the_perfect_film": "O at 1.80, 1.85, 1.89 and 1.90 Å; nearest metal Zn at 3.10 Å", "moved_from_there_Å": 0.29, "initial-state_shift_in_r²SCAN_eV": 0.41, "of_which_the_change_from_the_perfect_film_eV": 0.46, "shift_with_the_hole_eV": {"r²SCAN": 0.51, "LAK": 0.49, "HSE06": 0.56}}], "other_atoms_within_4_Å": {"columns": "the atom (and its neighbours), its distance from the defect in Å, its initial-state shift in r²SCAN, and the change in that from the perfect film, in eV", "rows": ["O 120 (InGa2) 1.96 0.31 0.36", "Zn 65 (4 O) 2.48 0.18 0.09", "O 163 (Ga2Zn) 2.79 0.14 -0.11", "O 171 (InGaZn) 2.99 -0.06 -0.21", "Ga 41 (4 O) 3.12 0.08 0.16", "O 147 (Ga3) 3.24 0.61 0.19", "Ga 21 (4 O) 3.25 0.20 0.15", "O 157 (InGa2Zn, was Ga2Zn) 3.25 0.31 0.27", "O 123 (InGa2Zn) 3.28 0.41 0.11", "O 96 (Ga3Zn, was Ga3) 3.30 0.26 0.06", "Ga 34 (4 O) 3.30 0.30 0.06", "O 131 (InGa2) 3.32 0.14 -0.10", "In 7 (6 O) 3.40 0.13 0.18", "Ga 12 (4 O) 3.48 0.34 0.13", "Ga 39 (5 O) 3.50 -0.05 0.02", "O 81 (InGa2) 3.56 -0.01 0.12", "O 127 (Ga3) 3.59 0.81 0.47", "Ga 48 (5 O) 3.61 0.20 0.16", "O 112 (Ga3) 3.66 0.08 0.09", "Ga 24 (5 O) 3.70 0.25 0.00", "O 138 (In2Ga) 3.85 -0.05 0.13", "In 11 (5 O) 3.87 -0.24 -0.37", "O 101 (Ga3) 3.92 0.62 0.22"]}, "initial-state_shifts_in_r²SCAN_of_the_cell's_101_O_other_than_a_hydroxyl's": {"mean_change_from_the_perfect_film_of_the_13_within_4_Å_eV": 0.12, "greatest_eV": {"here": 0.81, "at_the_same_sites_in_the_perfect_film": 0.79}, "number_over_+0.8_eV": {"here": 1, "at_the_same_sites_in_the_perfect_film": 0}}, "rough_addition_to_the_shifts_beside_the_defect_if_it_were_alone,_with_no_background_or_free_carriers,_as_a_point_charge_in_the_film's_calculated_static_permittivity_eV": 0.22, "mean_seconds_for_one_hole_on_16_vCPUs,_with_the_last_two_starting_from_r²SCAN's_orbitals": {"the start in PBEsol": 318, "r²SCAN": 474, "LAK": 444, "HSE06": 2908}, "run_times": ["r²SCAN ground state, with core levels and field gradients, in VASP, 2 runs (174 to 175 atoms): 799 to 886 s each on 16 vCPUs (AMD EPYC).", "single points with a core hole in r²SCAN, then LAK, then HSE06, in VASP, 2 runs (175 atoms): 3,766 to 4,522 s each on 16 vCPUs (AMD EPYC, Intel Xeon).", "LAK ground state, with core levels and field gradients, in VASP (175 atoms): 838 s on 16 vCPUs (AMD EPYC).", "HSE06 ground state, with core levels and field gradients, in VASP (175 atoms): 3,534 s on 16 vCPUs (AMD EPYC)."]}